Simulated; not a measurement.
{"formula": "Mg3Ti2Al18", "space_group": "Fd-3m", "property": "relaxed structure and formation energy", "method": {"name": "r²SCAN", "program": "dft", "known_error": "On alloys and other crystals with few anions or none in our tests, it missed measured formation enthalpies by 0.05 eV per atom and volumes by 1.5% on average. Its competing phases and elements may have used one too. Put on one zero, their energies agreed within 0.13 meV per atom in nine of ten, but about one magnetic run in fifty ended in another state."}, "notes": ["A learned potential took the relaxation's first steps, and DFT finished it. No distortion of lower symmetry was looked for, except any that an order of spins or orbitals brings, so the crystal may be unstable against one.", "The hull is built from a list of measured and predicted phases of these elements, in the same method. Most of those were relaxed by a learned potential and then loosely by DFT, which in a few left the potential's cell as it was.", "In our tests the cohesive energies of 22 transition metals missed by 0.4 eV per atom on average, and a compound carries its elements' errors in proportion.", "The states at the Fermi level are averaged over about 0.1 eV.", "A label such as Mg1 counts that element's sites, in the structure's order.", "The formation energy is relative to hcp Mg, ω-Ti (lower in r²SCAN than its usual form) and fcc Al.", "Our list of phases has no other structure of this formula, so none was compared."], "structure": {"origin_choice": 2, "cell": {"a": 14.657}, "sites": [["Mg", "8a", 0.125, 0.125, 0.125], ["Mg", "16c", 0, 0, 0], ["Ti", "16d", 0.5, 0.5, 0.5], ["Al", "48f", 0.4865, 0.125, 0.125], ["Al", "96g", 0.0589, 0.0589, 0.3253]], "relaxed_in": "r²SCAN", "before_relaxation": {"source": "a calculated one from the Materials Project", "space_group": "Fd-3m", "origin_choice": 2, "cell": {"a": 14.644}, "sites": [["Mg", "8a", 0.125, 0.125, 0.125], ["Mg", "16c", 0, 0, 0], ["Ti", "16d", 0.5, 0.5, 0.5], ["Al", "48f", 0.4863, 0.125, 0.125], ["Al", "96g", 0.0589, 0.0589, 0.3253]]}}, "values": {"formation_energy_eV_per_atom": -0.168, "energy_above_hull_meV_per_atom": 0, "cohesive_energy_eV_per_atom": 3.61, "band_gap_eV": 0.0, "states_at_fermi_level_per_eV_per_atom": 0.34, "unenhanced_sommerfeld_coefficient_mJ_per_K2_per_mol_of_atoms": 0.79, "density_g_per_cm3": 2.76, "volume_Å3_per_atom": 17.11, "magnetic_order": "none", "dimensions_of_bonding": 3, "is_polar": false, "nearest_neighbours_Å": {"Ti–Al": 2.6, "Al–Al": 2.73, "Mg–Al": 3.13, "Mg–Mg": 3.17}, "neighbours": {"Mg1": "4 Mg at 3.17 Å and 12 Al at 3.24 Å", "Mg2": "12 Al at 3.13 Å and 2 Mg at 3.17 Å", "Ti": "12 Al (6 at 2.60 and 6 at 2.84 Å) [icosahedron]", "Al1": "2 Ti at 2.60 Å and 10 Al (2 at 2.73 and 8 at 2.87 Å)", "Al2": "8 Al at 2.73 to 2.96 Å, 1 Ti at 2.84 Å and 3 Mg (2 at 3.13 and 1 at 3.24 Å)"}, "lowest_mixture_of_other_formulas": [{"formula": "MgAl2", "space_group": "P6_3/mmc", "share_of_atoms": 0.391, "formation_energy_eV_per_atom": -0.012, "structure_is_from": "the Materials Project"}, {"formula": "TiAl3", "space_group": "I4/mmm", "share_of_atoms": 0.348, "formation_energy_eV_per_atom": -0.44}, {"formula": "Al", "share_of_atoms": 0.261}], "energy_above_that_mixture_meV_per_atom": -10}, "notes_on_the_results": {"notes": ["The relaxed crystal is itself among the listed phases, one from the Materials Project, and the Materials Project or the COD lists a sample in its space group.", "No lower state came from starting with parallel or opposed spins."]}, "run_times": {"relaxation_and_ground_state": ["The learned potential PET-MAD, first guess at the structure, which DFT may not use (46 atoms): 17 s on 4 vCPUs (AMD EPYC).", "r²SCAN single point (46 atoms, 16 k-points, spin-polarised): 23 s on 4 vCPUs (AMD EPYC).", "r²SCAN single point, 6 runs: from 7 s (46 atoms, 4×4×4 k-mesh, light settings) to 48 s (92 atoms, 32 k-points, spin-polarised, light settings) on 16 vCPUs (AMD EPYC), summing to 2.0 min.", "r²SCAN relaxation (46 atoms, 4×4×4 k-mesh, 4 steps): 13 s on 16 vCPUs (AMD EPYC).", "r²SCAN single point with band energies (46 atoms, 4×4×4 k-mesh, bands at 32 k-points): 15 s on 16 vCPUs (AMD EPYC).", "Together these used 42 vCPU-minutes."]}}